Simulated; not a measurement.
{"formula": "NdOF", "space_group": "Pnma", "property": "band gap", "method": {"name": "HSE06, without phonons or spin–orbit coupling", "program": "our DFT code"}, "notes": ["HSE06's band edges were sought on its k-mesh, at points where the ground state's bands lie at or near their edges, and where its own levels pointed to a narrower gap. So a place that symmetry doesn't fix is usually taken from those bands, and is only rough.", "Real 4f levels can lie within the gap, and absorb light below it.", "Coordinates of k are in the reciprocal axes of the conventional cell.", "The remaining notes are on the crystal's structure and ground state.", "Nd is calculated as trivalent, with its 4f electrons held in the core, so their moment and levels are left out. Its PAW file is pslibrary's, regenerated with an added f projector that was set by agreement with VASP."], "structure": {"cell": {"a": 6.26, "b": 3.821, "c": 6.973}, "sites": [["Nd", "4c", 0.2237, 0.25, 0.1005], ["O", "4c", 0.3498, 0.25, 0.4196], ["F", "4c", 0.4783, 0.25, 0.8363]], "relaxed_in": "r²SCAN", "starting_structure": "a calculated one from the Open Quantum Materials Database"}, "values": {"band_gap_eV": 6.51, "gap_type": "indirect", "valence_top_at": "near k = (0, 0.38, 0)", "conduction_bottom_at": "near k = (0, 0.2, 0)", "least_direct_gap_eV": 6.63, "least_direct_gap_at": "near k = (0, 0.29, 0)"}, "ground_state": {"method": "r²SCAN", "program": "our DFT code", "energy_above_hull_meV_per_atom": 31, "band_gap_eV": 5.47, "magnetic_order_without_4f_moments": "none"}, "notes_on_the_results": {"notes": ["At their nearest, the two edges' k-points lie 0.30 Å⁻¹ apart.", "The remaining notes are on the crystal's structure and ground state.", "The crystal lies 31 meV per atom above another structure of this formula, a measured one (COD 1531113) in space group R-3m."], "on_the_method": {"known_error": "In our tests on 19 crystals other than halides to which it gave over 6 eV, HSE06 missed the measured gap, mostly an edge of absorption, by 0.65 eV on average, and was usually too narrow."}}, "run_times": {"this_property": ["Our DFT code, HSE06 single point with band energies (12 atoms, 45 k-points, bands at 7 k-points): 1.8 min on 16 vCPUs (AMD EPYC)."]}}